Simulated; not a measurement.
{"formula": "Ti3CoPd2", "space_group": "P4/mmm", "property": "magnetic moments under pressure", "method": {"name": "r²SCAN, from cells of slightly less and more volume with the shape and atoms relaxed, at 0 K", "program": "dft", "known_error": "In our tests of r²SCAN on three strongly magnetic metals, the net moment's fall with pressure was within 12% of the measured one in two of them, but three times too small in YFe₂, and in 29 crystals whose d ln m/d ln V was 1 or more, another meta-GGA found no magnetic order in half, and typically differed by a factor of two in the rest."}, "notes": ["The remaining notes are on the crystal's structure and ground state.", "r²SCAN puts the magnetic metals Cr, Fe and Co too low in energy beside many of their compounds, so one that has been made can seem unstable, most of all where that element is among its competing phases.", "r²SCAN can give a metal moments that are too large, or that the real one lacks, and can choose the wrong order."], "caution": "The crystal's structure or ground state is in some doubt; see the notes after the results.", "values": {"log_moment_slope_with_log_volume": 1.95, "hydrostatic_bulk_modulus_GPa": 152}, "structure": {"cell": {"a": 2.949, "c": 10.263}, "sites": [["Ti", "1a", 0, 0, 0], ["Ti", "2g", 0, 0, 0.3533], ["Co", "1d", 0.5, 0.5, 0.5], ["Pd", "2h", 0.5, 0.5, 0.1857]], "relaxed_in": "r²SCAN", "starting_structure": "a calculated one from the Alexandria database"}, "ground_state": {"method": "r²SCAN", "program": "dft", "energy_above_hull_meV_per_atom": 29, "magnetic_order": "ferromagnetic", "kind_of_order_is_decided_in_this_method": false}, "notes_on_the_results": {"notes": ["With 2% less and more volume (steps of 0.02 in ln V), and the shape and atoms relaxed, in the same magnetic order, the pressure changes by +3.17 and −2.93 GPa, which is a bulk modulus of 152 GPa. Each 1% of volume changes a by 0.44% and c by 0.12%.", "The integral of the spin density's size, which is 0.53 μB per atom, changes by −4.35% when squeezed and by +3.45% when stretched, so d ln m/d ln V is 1.95. The net moment changes by +0.019 and +0.009 μB per formula unit.", "The remaining notes are on the crystal's structure and ground state.", "The magnetic order is undecided, since the lowest states are too close to rank with confidence."]}, "run_times": {"this_property": ["r²SCAN relaxation in a fixed cell, 7 runs (6 atoms, 972 k-points, spin-polarised): from 10 s (1 step) to 22 s (4 steps) on 16 vCPUs (AMD EPYC), summing to 1.8 min."]}}